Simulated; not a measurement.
{"formula": "BiInO4", "space_group": "P2/c", "property": "refractive index and optical absorption", "method": {"name": "r²SCAN by independent particles, moved to HSE06's gap, without excitons, local fields, phonons or spin–orbit coupling", "program": "dft", "known_error": "In our tests on 54 crystals with direct gaps over 1.2 eV, it missed the refractive index measured below the gap by 3% on average, while Abbe numbers were about a quarter too high, and absorption near the edge was often only half the measured."}, "notes": ["The onsets share the error of HSE06's gap. In our tests on 31 oxides and halides of Zn, Cd, Ga, In, Ge, Sn or Sb, HSE06's gap was nearly always narrower than the measured one, by 0.55 eV on average.", "The remaining notes are on the crystal's structure and ground state.", "The ground state's two gaps alone don't show whether spin–orbit coupling has inverted the bands.", "The gap of an oxide of Zn, Cd, In or tetravalent Sn in r²SCAN is often half the real one."], "caution": "Some of these results are doubtful; see the notes after them.", "values": {"refractive_index_at_long_wavelengths": 2.35, "electronic_permittivity": 5.54, "refractive_index_at_589_nm": 2.45, "refractive_index_at_589_nm_by_polarisation": {"at 37° from a": 2.27, "along b": 2.54, "at 39° from c": 2.54}, "birefringence_at_long_wavelengths": 0.092, "birefringence_at_589_nm": 0.273, "abbe_number": null, "onset_of_direct_absorption_at_1_per_μm_eV": 1.18, "onset_above_band_gap_eV": 0.07, "onset_of_direct_absorption_at_10_per_μm_eV": 2.68, "direct_absorption_at_589_nm_per_μm": 6.4, "efficiency_of_an_ideal_solar_cell_0.5_μm_thick_by_direct_absorption_percent": 29.6}, "structure": {"cell": {"a": 4.947, "b": 5.876, "c": 5.395, "beta": 91.66}, "sites": [["Bi", "2e", 0, 0.1746, 0.25], ["In", "2f", 0.5, 0.6725, 0.25], ["O", "4g", 0.2277, 0.0991, 0.9301], ["O", "4g", 0.2663, 0.3965, 0.4183]], "relaxed_in": "r²SCAN", "starting_structure": "a calculated one from the Open Quantum Materials Database"}, "ground_state": {"method": "r²SCAN", "program": "dft", "energy_above_hull_meV_per_atom": 28, "magnetic_order": "none"}, "notes_on_the_results": {"notes": ["Every transition is moved up by 0.88 eV, which makes the least direct gap 1.12 eV, as in HSE06. That is also its band gap, to within 0.02 eV.", "The transition across r²SCAN's least direct gap, at Γ, is weak: its Kane energy 2|p|²/m is 0.35 eV, as a mean over polarisations. The first transition at that point whose mean Kane energy is 1 eV or more lies 0.48 eV higher.", "Some polarisation reaches 1 per μm at 1.12 eV, and at 1.57 eV all of them do, a spread of 0.44 eV. The first polarisation lies at 34° from c and the last along b, 90° apart.", "Up to 8 eV, the mean ε₂, smoothed, has a peak of 3.7 at 4.0 eV.", "Light of 589 nm lies above the direct gap, so the index there is the real part of a complex one, which we haven't tested and which can change fast with the wavelength. The mean index doesn't rise from 656 nm to 486, where it is 2.48 and 2.46, so it has no Abbe number.", "Sunlight (AM1.5G) offers 43.9 mA/cm² above the band gap of 1.11 eV, of which a film 500 nm thick on a mirror, with no reflection at its front, absorbs 39.3. With only the radiative loss of a perfect absorber with that gap, a film's efficiency would be 29.6%. That is as uncertain as the absorption near the edge.", "The shift exceeds the gap that it corrects, so the strength of the absorption near the edge is uncertain. If p, d or f levels of Bi form a band edge, spin–orbit coupling mixes them, which can brighten a weak or forbidden transition, though not one that parity forbids, and can shrink the spread between polarisations."]}, "run_times": {"this_property": ["HSE06 single point with band energies (12 atoms, 112 k-points, bands at 6 k-points): 29 s on 16 vCPUs (AMD EPYC).", "r²SCAN single point with independent-particle optics, 2 runs (12 atoms, 200 k-points): 15 s (1 k-point for the optics, 15 empty bands) and 7.1 min (35 empty bands) on 4 vCPUs (AMD EPYC).", "Together these used 37 vCPU-minutes."]}}